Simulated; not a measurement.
{"formula": "Ti2Mn2RhIrSi2", "space_group": "P-4m2", "property": "band gap under pressure", "method": {"name": "r²SCAN, from cells of slightly less and more volume with the shape and atoms relaxed, at 0 K", "program": "dft", "known_error": "In our tests of r²SCAN on nine mostly stiff crystals without moments, the gap's dE/d ln V was on average 1.0 eV from the measured one and its dE/dP 7 meV per GPa, though a soft crystal's error per GPa can be many times that."}, "notes": ["The slopes leave out spin–orbit coupling, which can change them.", "The remaining notes are on the crystal's structure and ground state.", "In an intermetallic compound, boride, carbide or silicide of a transition metal, the gap in r²SCAN can be too wide as well as too narrow."], "values": {"gap_slope_with_pressure_meV_per_GPa": -5.3, "gap_slope_with_log_volume_eV": 1.31, "least_direct_gap_slope_with_log_volume_eV": 1.31, "hydrostatic_bulk_modulus_GPa": 249}, "structure": {"cell": {"a": 4.149, "c": 5.868}, "sites": [["Ti", "2g", 0, 0.5, 0.2479], ["Mn", "1a", 0, 0, 0], ["Mn", "1c", 0.5, 0.5, 0.5], ["Rh", "1b", 0.5, 0.5, 0], ["Ir", "1d", 0, 0, 0.5], ["Si", "2g", 0, 0.5, 0.7499]], "relaxed_in": "r²SCAN", "starting_structure": "a calculated one from the Open Quantum Materials Database"}, "ground_state": {"method": "r²SCAN", "program": "dft", "energy_above_hull_meV_per_atom": 73, "band_gap_eV": 0.55, "band_gap_with_spin_orbit_eV": 0.54, "magnetic_order": "none"}, "notes_on_the_results": {"notes": ["With 2% less and more volume (steps of 0.02 in ln V), and the shape and atoms relaxed, the pressure changes by +5.20 and −4.75 GPa, which is a bulk modulus of 249 GPa. Each 1% of volume changes a by 0.33% and c by 0.34%.", "The r²SCAN gap changes by −27 meV when squeezed and by +25 meV when stretched, so dE/d ln V is 1.31 eV and dE/dP is −5.3 meV per GPa.", "The gap stays direct, so the least direct gap has nearly the same slope."]}, "run_times": {"this_property": ["r²SCAN relaxation in a fixed cell, 5 runs (8 atoms, 392 k-points): from 14 s to 22 s (both of those: 2 steps) on 4 vCPUs (AMD EPYC), summing to 93 s.", "r²SCAN single point with band energies, 3 runs (8 atoms, 216 k-points, bands at 64 k-points): 8 to 14 s each on 4 vCPUs (AMD EPYC), summing to 36 s.", "Together these used 8.6 vCPU-minutes."]}}